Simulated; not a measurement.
{"formula": "ZrTi2Ru3", "space_group": "P4/mmm", "property": "Mössbauer parameters", "of": {"nucleus": "99Ru"}, "method": {"name": "r²SCAN", "program": "dft", "known_error": "In our tests its isomer shifts missed 11 measured ones by 0.06 mm/s on average, of a range of 1.9."}, "notes": ["The parameters are for atoms at rest. Velocities are for the γ ray of 89.4 keV. The coupling is eQVzz, for the excited level's tabulated quadrupole moment Q of +231 mb (Stone, IAEA, INDC(NDS)-0833, 2021). A site's number counts its element's sites in the structure's order.", "The isomer shift is against Ru metal, from the density at the nucleus by a straight line that is fitted to the measured shifts of 11 sites. Four of those are complex ions, which we calculated in salts of our own choice. We haven't compared this nucleus's calculated couplings with measured ones."], "structure": {"cell": {"a": 3.13, "c": 9.422}, "sites": [["Zr", "1a", 0, 0, 0], ["Ti", "2g", 0, 0, 0.3388], ["Ru", "1d", 0.5, 0.5, 0.5], ["Ru", "2h", 0.5, 0.5, 0.1796]], "relaxed_in": "r²SCAN", "starting_structure": "a calculated one from the Alexandria database"}, "values": {"sites": {"Ru1": {"isomer_shift_mm_per_s": -0.02, "quadrupole_coupling_mm_per_s": -0.19, "Vzz_1e21_V_per_m2": -2.39, "asymmetry": 0, "Vzz_axis": "along c"}, "Ru2": {"isomer_shift_mm_per_s": 0.01, "quadrupole_coupling_mm_per_s": 0.13, "Vzz_1e21_V_per_m2": 1.64, "asymmetry": 0, "Vzz_axis": "along c"}}, "mean_isomer_shift_mm_per_s": 0.0}, "ground_state": {"method": "r²SCAN", "program": "dft", "energy_above_hull_meV_per_atom": 38, "magnetic_order": "none"}, "notes_on_the_results": {"notes": ["At Ru2, a coarser mesh of k-points changes the quadrupole coupling by 0.01 mm/s.", "By Löwdin's projections, Ru1's d orbitals hold 7.43 electrons, and dxy + dx²−y² − (dxz + dyz)/2 − dz² is −0.02, with z along the axis of Vzz; Ru2's d orbitals hold 7.43 electrons, and dxy + dx²−y² − (dxz + dyz)/2 − dz² is 0.00, with z along the axis of Vzz. These counts move charge from anions to cations, so they compare only between sites with like neighbours, and to about 0.03 electron. A positive imbalance makes Vzz more positive, but uneven p orbitals, which aren't counted, often outweigh it."]}, "run_times": {"this_property": ["r²SCAN single point with electric field gradients (6 atoms, 4,056 k-points): 9 s on 16 vCPUs (AMD EPYC).", "r²SCAN single point with electric field gradients (6 atoms, 2,000 k-points): 20 s on 4 vCPUs (AMD EPYC).", "r²SCAN single point (6 atoms, 968 k-points): 12 s on 4 vCPUs (AMD EPYC).", "Together these used 4.5 vCPU-minutes."]}}